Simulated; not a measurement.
{"formula": "CuNiCrO4", "space_group": "Imma", "property": "magnetic ground state among collinear orders", "method": {"name": "r²SCAN+U (U = 2.4 eV on Ni and 1 eV on Cr)", "program": "dft", "known_error": "On oxides and halides with a U in our tests, it told rightly whether a magnet has a net moment or is an antiferromagnet in 158 of 184, missed measured ordered moments by 0.3 μB on average, and gave an order to 10 of 11 that really have none. Its competing phases and elements may have used any of our builds. Put on one zero, their energies agreed within 0.13 meV per atom in nine of ten, but about one magnetic run in fifty ended in another state."}, "notes": ["The moments are spins alone, and a site's is that within a sphere whose radius is about 0.4 of its atom's shortest bond.", "A label such as O1 counts that element's sites, in the structure's order.", "The polarisation is averaged over about 0.1 eV.", "r²SCAN binds monovalent Cu in oxides too weakly against divalent Cu and the metal, by about 0.1 eV for each Cu atom in our test against measurement. So it makes Cu₂O unstable against CuO and Cu, though the real one is stable."], "caution": "Some of these results are doubtful; see the notes after them.", "values": {"magnetic_order": "ferrimagnetic", "kind_of_order_is_decided_in_this_method": true, "net_moment_μB_per_formula_unit": 3.0, "magnetisation_T": 0.5, "site_moments_μB": {"Cu": -0.67, "Ni": 1.44, "Cr": 2.2, "O1": -0.08, "O2": -0.15}, "spin_polarisation_at_fermi_level_percent": 100, "whole_band_gap_of_the_insulating_spin_eV": 3.5, "list_of_orders": [{"order": "parallel spins on Ni and Cr with Cu opposed", "energy_meV_per_magnetic_atom": 0}, {"order": "spins opposed in half of the Cr–Ni pairs at 2.90 Å, all of the Cr–Cr pairs at 2.91 Å and none of the Ni–Ni pairs at 4.99 Å", "energy_meV_per_magnetic_atom": 77}, {"order": "spins opposed in half of the Cr–Ni pairs at 2.90 Å, half of the Cr–Cr pairs at 2.91 Å and half of the Ni–Ni pairs at 4.99 Å", "energy_meV_per_magnetic_atom": 99}, {"order": "Cr opposed to Ni (spins opposed in all of the Cr–Ni pairs at 2.90 Å, none of the Cr–Cr pairs at 2.91 Å and none of the Ni–Ni pairs at 4.99 Å)", "energy_meV_per_magnetic_atom": 147}]}, "structure": {"cell": {"a": 5.825, "b": 5.915, "c": 8.108}, "sites": [["Cu", "4e", 0, 0.25, 0.6261], ["Ni", "4a", 0, 0, 0], ["Cr", "4c", 0.25, 0.25, 0.25], ["O", "8h", 0, 0.0292, 0.2518], ["O", "8i", 0.2267, 0.25, 0.0109]], "relaxed_in": "r²SCAN+U (U = 2.4 eV on Ni and 1 eV on Cr)", "starting_structure": "a calculated one from the Alexandria database"}, "ground_state": {"method": "r²SCAN+U", "program": "dft", "energy_above_hull_meV_per_atom": 27}, "notes_on_the_results": {"notes": ["By their coarse meshes of k-points, the list's energies can be several meV off.", "Spins are parallel out to 2.96 Å, and opposed in all of the Cu–Ni pairs at 3.37 Å and in all of the Cr–Cu pairs at 3.38 Å.", "This is the lowest state found from 12 collinear starts. The list's distances and energies, per Cu or Ni or Cr atom, are from rougher runs with fewer k-points, on the structure relaxed from parallel spins. With the two compared states relaxed and with the full k-points, the best other state whose large spins aren't parallel lies 65 meV per Cu or Ni or Cr atom higher. The list leaves out further states, from +103 up.", "The electrons with a U may settle in several states, and this is the lowest that a search found in this cell.", "It is a half-metal, with its gap in the minority spin.", "The crystal comes out as a metal with its U, which suits insulators: a U favours moments, and an order of charges or orbitals that would open a gap can be missed."]}}